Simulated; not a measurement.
{"formula": "Ca9In4N", "space_group": "I4/m", "property": "electric field gradients and quadrupole couplings", "method": {"name": "r²SCAN", "program": "dft", "known_error": "In our tests on 74 crystals, 83 quadrupole couplings of various elements lay typically 10% from the measured ones, and within 25% four times in five, though small ones can be far off."}, "notes": ["The gradients are for atoms at rest. Vzz is the tensor's principal value of largest size. A coupling is the size of eQVzz/h, for the isotope's tabulated quadrupole moment Q (Stone, IAEA, INDC(NDS)-0833, 2021). A site's number counts its element's sites in the structure's order.", "Spin–orbit coupling is left out, which can move the gradients at and beside In. In our tests it moved some heavy elements' by next to nothing, and Bi's in Bi₂Se₃ by over half."], "caution": "Some of these results are doubtful; see the notes after them.", "structure": {"cell": {"a": 12.57, "c": 5.266}, "sites": [["Ca", "2a", 0, 0, 0], ["Ca", "8h", 0.1054, 0.3673, 0], ["Ca", "8h", 0.3319, 0.5824, 0], ["In", "8h", 0.1221, 0.758, 0], ["N", "2b", 0, 0, 0.5]], "relaxed_in": "r²SCAN", "starting_structure": "a calculated one, made by putting other elements into a structure from the Materials Project or the Crystallography Open Database and relaxing it with the learned potential PET-OMat"}, "values": {"sites": {"Ca1": {"Vzz_1e21_V_per_m2": -3.9, "asymmetry": 0.0, "isotope": "43Ca", "quadrupole_coupling_size_MHz": 3.85, "highest_NQR_line_MHz": 0.824}, "Ca2": {"Vzz_1e21_V_per_m2": 1.58, "asymmetry": 0.37, "isotope": "43Ca", "quadrupole_coupling_size_MHz": 1.56, "highest_NQR_line_MHz": 0.33}, "Ca3": {"Vzz_1e21_V_per_m2": -4.67, "asymmetry": 0.02, "isotope": "43Ca", "quadrupole_coupling_size_MHz": 4.61, "highest_NQR_line_MHz": 0.987}, "In": {"Vzz_1e21_V_per_m2": 7.88, "asymmetry": 0.36, "Vzz_axis": "at right angles to c", "isotope": "115In", "quadrupole_coupling_size_MHz": 147, "highest_NQR_line_MHz": 24.3}, "N": {"Vzz_1e21_V_per_m2": 2.54, "asymmetry": 0.0, "isotope": "14N", "quadrupole_coupling_size_MHz": 1.25, "highest_NQR_line_MHz": 0.94}}}, "ground_state": {"method": "r²SCAN", "program": "dft", "energy_above_hull_meV_per_atom": 44, "magnetic_order": "none"}, "notes_on_the_results": {"notes": ["By Löwdin's projections, In's p orbital along the axis of Vzz holds 0.84 electrons, and the two across it 0.98 each on average. These counts move charge from anions to cations, so they compare only between sites with like neighbours, and to about 0.03 electron. In our tests an imbalance of under 0.2 electron followed the gradient poorly.", "At Ca1, Ca2, Ca3 and N, a coarser mesh of k-points may change the gradient by up to a quarter, or by 0.04 × 10²¹ V/m² where it is small."]}, "run_times": {"this_property": ["r²SCAN single point with electric field gradients, 2 runs (14 atoms): 12 s (320 k-points) and 19 s (648 k-points) on 16 vCPUs (AMD EPYC).", "r²SCAN single point (14 atoms, 320 k-points): 17 s on 16 vCPUs (AMD EPYC).", "Together these used 13 vCPU-minutes."]}}